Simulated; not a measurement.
{"formula": "BaHgP2O7", "space_group": "P-1", "property": "spin–orbit splittings at the band edges", "method": {"name": "r²SCAN with spin–orbit coupling", "program": "dft", "known_error": "In our tests on 11 semiconductors with no atom heavier than tellurium, r²SCAN's split-off energies were typically 5% under the measured ones (in Carrier and Wei, arXiv:cond-mat/0403409), while its gaps are usually too narrow, and its spin splittings have had only one test against measurement (Sakano et al., arXiv:1205.3005)."}, "notes": ["The bands, and so the gap, were made self-consistent with spin–orbit coupling, with no atom moved.", "The crystal has an inversion, which with time reversal keeps every level twofold, so no band's spins are split.", "Coordinates of k are in the reciprocal axes of the conventional cell.", "The remaining notes are on the crystal's structure and ground state.", "The gap in r²SCAN is typically 20 to 30% too narrow, by our tests."], "values": {"r²SCAN_gap_without_the_coupling_eV": 2.83, "r²SCAN_gap_with_the_coupling_eV": 2.77, "valence_top_at": "zone-boundary point k = (0, 0.5, 0)", "conduction_bottom_at": "Γ", "valence_spin_splitting_meV": 0, "valence_spin_splitting_coefficient_α_eV_Å": 0, "conduction_spin_splitting_meV": 0, "conduction_spin_splitting_coefficient_α_eV_Å": 0}, "structure": {"cell": {"a": 5.72, "b": 7.177, "c": 7.665, "alpha": 102.32, "beta": 91.25, "gamma": 91.9}, "sites": [["Ba", "2i", 0.2385, 0.2612, 0.4355], ["Hg", "2i", 0.2248, 0.1534, 0.9039], ["P", "2i", 0.2695, 0.7637, 0.2947], ["P", "2i", 0.2722, 0.6658, 0.8964], ["O", "2i", 0.0509, 0.8857, 0.3125], ["O", "2i", 0.08, 0.8053, 0.8767], ["O", "2i", 0.2357, 0.4719, 0.7772], ["O", "2i", 0.2603, 0.6288, 0.0976], ["O", "2i", 0.2702, 0.6352, 0.4268], ["O", "2i", 0.4869, 0.2396, 0.122], ["O", "2i", 0.4867, 0.8963, 0.3134]], "relaxed_in": "r²SCAN", "starting_structure": "a guess, made by putting other elements into another crystal's structure, and relaxing or resizing it with learned potentials"}, "ground_state": {"method": "r²SCAN", "program": "dft", "energy_above_hull_meV_per_atom": 0, "magnetic_order": "none"}, "notes_on_the_results": {"notes": ["Without the coupling, neither edge is a threefold level that lies clear of the other bands, so no split-off energy is given."]}, "run_times": {"this_property": ["r²SCAN+SOC single point with band energies (22 atoms, 36 k-points, with a search for the band edges over many further k-points): 36 s on 16 vCPUs (Intel Xeon)."]}}